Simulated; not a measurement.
{"formula": "Rh6PdPt", "space_group": "P4/mmm", "property": "Bader charges", "method": {"name": "r²SCAN, with Bader's analysis of the density", "program": "our DFT code", "known_error": "In our tests on over 100 crystals, our DFT code's and VASP's mean charges of an element differed by 0.01 e in the median, and by about 0.3 e at most, in perchlorates, where our DFT code's match a calculation with all the electrons."}, "notes": ["Sites are numbered by element in the order of the structure's list, and are given only where an element's atoms differ by 0.05 e or more.", "A Bader charge is not an oxidation state: in a salt it's usually smaller, and in an alloy it also counts how the atoms share the space.", "Our own script averages the atoms' charges, and gives any maximum of the density on a bond between two like atoms of a non-metal or metalloid to those atoms.", "Electrons between the atoms, as in an electride, count as an atom's unless the density has a maximum there.", "The values leave out spin–orbit coupling."], "structure": {"cell": {"a": 3.833, "c": 7.653}, "sites": [["Rh", "1a", 0, 0, 0], ["Rh", "1b", 0, 0, 0.5], ["Rh", "4i", 0, 0.5, 0.2511], ["Pd", "1c", 0.5, 0.5, 0], ["Pt", "1d", 0.5, 0.5, 0.5]], "relaxed_in": "r²SCAN", "starting_structure": "a calculated one from the Alexandria database"}, "values": {"mean_charges_e": {"Rh": 0.06, "Pd": -0.08, "Pt": -0.28}, "charges_of_unlike_sites_e": {"Rh1": 0.02, "Rh2": 0.1, "Rh3": 0.06}, "mean_basin_volumes_Å3": {"Rh": 13.8, "Pd": 14.0, "Pt": 15.6}}, "ground_state": {"method": "r²SCAN", "program": "our DFT code", "energy_above_hull_meV_per_atom": 54, "magnetic_order": "none"}, "run_times": {"this_property": ["Our DFT code, r²SCAN single point with Bader charges (8 atoms, 810 k-points): 38 s on 4 vCPUs (Intel Xeon)."]}}